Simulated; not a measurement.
{"formula": "La3MnWO6S3", "space_group": "P6_3/m", "property": "band gap and magnetic moments under pressure", "method": {"name": "r²SCAN, from cells of slightly less and more volume with the shape and atoms relaxed, at 0 K", "program": "dft", "known_error": "In our tests of r²SCAN on nine mostly stiff crystals without moments, the gap's dE/d ln V was on average 1.0 eV from the measured one and its dE/dP 7 meV per GPa, though a soft crystal's error per GPa can be many times that, and those tests say nothing of a magnet's slopes."}, "notes": ["The slopes leave out spin–orbit coupling, which can change them.", "The remaining notes are on the crystal's structure and ground state.", "r²SCAN can choose the wrong magnetic order, or give one to a crystal that really has none."], "caution": "Some of these results are doubtful; see the notes after them.", "structure": {"cell": {"a": 9.466, "c": 5.554}, "sites": [["La", "6h", 0.4081, 0.0888, 0.25], ["Mn", "2b", 0, 0, 0], ["W", "2c", "1/3", "2/3", 0.25], ["O", "12i", 0.1631, 0.5288, 0.0267], ["S", "6h", 0.0447, 0.8179, 0.25]], "relaxed_in": "r²SCAN", "starting_structure": "a calculated one from the Alexandria database"}, "values": {"gap_slope_with_pressure_meV_per_GPa": 2.9, "gap_slope_with_log_volume_eV": -0.31, "least_direct_gap_slope_with_log_volume_eV": -0.31, "log_moment_slope_with_log_volume": 0.35, "hydrostatic_bulk_modulus_GPa": 108}, "ground_state": {"method": "r²SCAN", "program": "dft", "energy_above_hull_meV_per_atom": 0, "band_gap_eV": 0.4, "band_gap_with_spin_orbit_eV": 0.4, "magnetic_order": "antiferromagnetic"}, "notes_on_the_results": {"notes": ["With 2% less and more volume (steps of 0.02 in ln V), and the shape and atoms relaxed, in the same magnetic order, the pressure changes by +2.29 and −2.02 GPa, which is a bulk modulus of 108 GPa. Each 1% of volume changes a by 0.33% and c by 0.35%.", "The r²SCAN gap changes by +6 meV when squeezed and by −6 meV when stretched, so dE/d ln V is −0.31 eV and dE/dP is 2.9 meV per GPa.", "The least direct gap changes by +6 meV when squeezed and by −6 meV when stretched, so its dE/d ln V is −0.31 eV and its dE/dP is 2.8 meV per GPa.", "The integral of the spin density's size, which is 0.30 μB per atom, changes by −0.70% when squeezed and by +0.69% when stretched, so d ln m/d ln V is 0.35.", "Its elastic constants didn't settle whether the structure is mechanically stable, and these results are for it with its symmetry kept.", "A slope of under 1 eV in the volume is within the method's error, so even its sign is unsure.", "The remaining notes are on the crystal's structure and ground state.", "Without a U, the gap in r²SCAN of a compound with moments on an open d shell can be several times too narrow."]}, "run_times": {"this_property": ["r²SCAN relaxation in a fixed cell, 7 runs (56 atoms, 48 k-points, spin-polarised): from 2.0 min (1 step) to 5.3 min (5 steps) on 16 vCPUs (AMD EPYC), summing to 28 min.", "r²SCAN single point with band energies, 3 runs (56 atoms, 48 k-points, bands at 32 k-points, spin-polarised): 2.3 to 2.4 min each on 16 vCPUs (AMD EPYC), summing to 7.1 min.", "Together these used 9.2 vCPU-hours."]}}